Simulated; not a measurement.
{"formula": "Ba2Fe2As2N", "space_group": "C2/m", "property": "refractive index and optical absorption", "method": {"name": "r²SCAN by independent particles, moved to HSE06's gap, without excitons, local fields, phonons or spin–orbit coupling", "program": "dft", "known_error": "We have no test on magnets, and in our tests on 54 other crystals with direct gaps over 1.2 eV, it missed the refractive index measured below the gap by 3% on average."}, "notes": ["HSE06 can open a false gap in a magnetic chalcogenide, pnictide or intermetallic compound of V, Cr, Fe, Co or Ni that is really a metal, or make a real gap far too wide: in one of our tests three times the measured one.", "The onsets share the error of HSE06's gap. In our tests on 44 magnetic insulators of 3d metals, HSE06 missed the measured gap, mostly an edge of absorption, by 0.7 eV on average, and was usually too wide.", "The remaining notes are on the crystal's structure and ground state.", "r²SCAN's large moments can open a gap in a chalcogenide or pnictide of Fe, Co or Ni that is really a metal, as FeSe is, though a real gap may also be over twice as wide.", "r²SCAN can choose the wrong magnetic order, or give one to a crystal that really has none."], "caution": "Some of these results are doubtful; see the notes after them.", "structure": {"cell": {"a": 11.738, "b": 4.122, "c": 7.592, "beta": 122.42}, "sites": [["Ba", "4i", 0.4497, 0, 0.6986], ["Fe", "4i", 0.1751, 0, 0.0641], ["As", "4i", 0.1973, 0, 0.7549], ["N", "2a", 0, 0, 0]], "relaxed_in": "r²SCAN", "starting_structure": "a calculated one from the Alexandria database"}, "values": {"refractive_index_at_long_wavelengths": 3.35, "electronic_permittivity": 11.2, "refractive_index_at_589_nm": 4.08, "refractive_index_at_589_nm_by_polarisation": {"at 21° from c": 3.04, "along b": 4.27, "at 12° from a": 4.79}, "birefringence_at_long_wavelengths": 0.493, "birefringence_at_589_nm": 1.749, "abbe_number": null, "onset_of_direct_absorption_at_1_per_μm_eV": 1.52, "onset_above_band_gap_eV": 0.26, "onset_of_direct_absorption_at_10_per_μm_eV": 1.75, "direct_absorption_at_589_nm_per_μm": 31, "efficiency_of_an_ideal_solar_cell_0.5_μm_thick_by_direct_absorption_percent": 25.6}, "ground_state": {"method": "r²SCAN", "program": "dft", "energy_above_hull_meV_per_atom": 0, "magnetic_order": "antiferromagnetic"}, "notes_on_the_results": {"notes": ["Every transition is moved up by 0.81 eV, which makes the least direct gap 1.43 eV, as in HSE06. The band gap in HSE06 is 1.26 eV, and without phonons nothing is absorbed between the two.", "The transition across r²SCAN's least direct gap is weak: its Kane energy 2|p|²/m is 0.04 eV, as a mean over polarisations. The first transition at that point whose mean Kane energy is 1 eV or more lies 1.28 eV higher.", "Some polarisation reaches 1 per μm at 1.45 eV, and at 1.65 eV all of them do, a spread of 0.20 eV. The first polarisation lies at 22° from c and the last at 3° from a, 76° apart.", "Up to 8 eV, the mean ε₂, smoothed by 0.1 eV, has a peak of 13 at 2.9 eV.", "Light of 589 nm lies above the direct gap, so the index there is the real part of a complex one, which we haven't tested and which can change fast with the wavelength. The mean index doesn't rise from 656 nm to 486, where it is 4.38 and 3.70, so it has no Abbe number.", "Sunlight (AM1.5G) offers 37.1 mA/cm² above the band gap of 1.26 eV, of which a film 500 nm thick on a mirror, with no reflection at its front, absorbs 29.0 by direct transitions. With only the radiative loss of a perfect absorber with that gap, a film's efficiency would be 25.6%. That is as uncertain as the absorption near the edge.", "The shift exceeds the gap that it corrects, so the strength of the absorption near the edge is uncertain. Where that absorption is strong, the index is uncertain too, even at long wavelengths. In a magnet one shift for all transitions is crude, and those within an ion's own shell, which colour many such crystals, are missing. Its magnetic order, with its orbitals, has less symmetry than the given structure, and so adds to any difference between polarisations. Domains, or warmth, would average that part out.", "The remaining notes are on the crystal's structure and ground state.", "In its magnetic order, a distortion shifts atoms by up to 0.03 Å, which is averaged out in the structure that is given."]}, "run_times": {"this_property": ["HSE06 single point with band energies (28 atoms, 12 k-points, bands at 9 k-points, spin-polarised): 60 s on 32 vCPUs (AMD EPYC).", "r²SCAN single point with independent-particle optics (28 atoms, 72 k-points, 36-point k-mesh for the optics, 370 bands, k·p interpolation between the k-points, spin-polarised): 2.8 min on 16 vCPUs (AMD EPYC).", "r²SCAN single point with independent-particle optics (28 atoms, 72 k-points, 1 k-point for the optics, 120 empty bands, spin-polarised): 92 s on 16 vCPUs (AMD EPYC).", "Together these used 1.7 vCPU-hours."]}}